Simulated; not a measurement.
{"material": "amorphous SiO₂/largely crystalline HfO₂ with an oxide layer of 50% Nb and 50% Tm", "family": "dipole layers between amorphous silica and largely crystalline hafnia", "design": {"dopant": "Tm", "codopant": "Nb", "share": 50}, "added_cations_1e14_per_cm2": {"Nb": 3.63, "Tm": 3.63}, "method": "Learned potentials made this structure. NEP89 quenched the two films, and PET-MAD relaxed them, and then, with every mass set to 25 u, melted the middle of the stack at 5000 K, held it at 3200 K for 4.5 ps, cooled it to 1400 K in 9 ps and then to 100 K, and relaxed it. r²SCAN in our DFT code at 500 eV (PAW, Γ point, dipole correction) then relaxed it for up to 12 steps, towards 0.12 eV/Å. Atoms tagged 0 stayed where the potentials put them, and those tagged 2 moved as one body. The undoped stacks' and crystalline oxides' values were calculated beforehand in our DFT code, with the same PAW files. A threshold shift is the vacuum step of a blank, which is the same stack with a layer of HfO₂, less this stack's. The learned potential is poor for open 4f shells, so it melted Lu in place of Tm, and only the DFT relaxation tells the two apart. There Tm is trivalent, with its 4f electrons held in the core, so their levels are left out of the gap.", "check_against_measurements": "This method missed its check: for six elements, differences between mean shifts were 0.32 V off, where 0.25 was allowed and predicting no change gives 0.44. That supports a large change's direction, and not its size. The other quantities are unchecked. No measured shift was compared for Nb. No measured shift was compared for Tm.", "limits": "There is no silicon channel, gate metal or fixed charge, and the layer was put at the interface by hand. The potentials have no explicit long-range electrostatics. PET-MAD's energies favour large dipoles more than r²SCAN's do, so it probably exaggerates differences between layers. The slab's free faces can set its gap. The melt's height is fixed by an assumed volume for each oxide, which the added thickness mostly repeats.", "note": "This is one small glass. Its step scatters from glass to glass by 0.6 to 1.2 V, depending on the layer, so only the mean of many is a prediction. A state's shares are as our DFT code divides it among the atoms, and another division would give other shares.", "caution": "Some of these results are doubtful; see the notes after them.", "zero_of_the_shifts": "The blank only adds HfO₂ to HfO₂, which should shift nothing, yet its vacuum step lies 0.26 ± 0.05 V from that of the stack with no layer, for an unknown cause. So the zero of these shifts is unsure by about that much, and those from the blank were mostly more negative than the measured ones. This layer's mean shift is negative from the blank and positive from the stack with no layer, so the calculation doesn't show which way it moves a threshold.", "threshold_shift_of_all_cells_V": {"mean": -0.153, "standard_error": 0.073, "cells": 128, "mean_from_the_stack_with_no_layer": 0.112}, "r2SCAN": {"vacuum_step_hafnia_less_silica_eV": -0.804, "slab_gap_eV": 2.441, "highest_filled_state_shares": {"Si": 0.0, "O": 0.95, "Hf": 0.05, "Nb": 0.0, "Tm": 0.0}, "lowest_empty_state_shares": {"Si": 0.0, "O": 0.33, "Hf": 0.03, "Nb": 0.63, "Tm": 0.01}, "threshold_shift_V": -1.338, "largest_force_left_eV_per_angstrom": 0.082, "dopants": {"Nb": {"effective_coordination_number": 4.65, "oxygen_bond_angstrom": 1.927, "share_of_its_oxygens_on_Si": 0.44, "share_of_its_oxygens_on_Hf": 0.33}, "Tm": {"effective_coordination_number": 5.83, "oxygen_bond_angstrom": 2.249, "share_of_its_oxygens_on_Si": 0.2, "share_of_its_oxygens_on_Hf": 0.65}}, "Si_O_Si_bridges": 43, "oxygens_on_one_Si": 11, "O_O_bonds": 0}, "structure_from_the_learned_potentials": {"cell_angstrom": [10.5, 10.5, 30.0], "elements": "Si Si O O O Si O Si Si O O Si O O Si O O O O O O Si O O Si Si Si Si O O O Si O O O O Si O Si O O O O O Si O O O Si O O Si O Si O O Si O O O Si O Si O O O O O Si O Si O Hf O Hf O O O O O O O O O Hf Hf Hf Hf O O O O O O O Hf Hf Hf O O O O O Hf Hf O O O O Hf O Hf O O O Hf O Hf Hf O Hf O O Hf O O O O Hf Hf Hf O Hf O O O O O Hf O Hf O O O O O Nb Tm O O Tm O O O O Tm Tm O Nb Nb Nb O O O O O O O", "tags": "110100111011100001001011010000100110001000000011011111000101111100111011111111111121212121222112112221222221222212122122121212212121112121111222111111111111111111111111", "positions_angstrom": [[1.322, 6.002, 14.462], [5.717, 7.514, 9.748], [6.332, 1.3, 5.452], [2.228, 5.602, 10.327], [5.314, 8.679, 8.66], [4.929, 1.329, 6.306], [3.955, 4.344, 11.844], [7.908, 2.876, 10.442], [0.759, 10.478, 11.742], [9.841, 3.925, 7.18], [6.454, 3.15, 11.139], [6.301, 9.172, 12.257], [2.603, 3.019, 17.033], [1.359, 10.039, 5.699], [8.41, 9.022, 7.646], [3.289, 8.158, 5.879], [5.456, 6.79, 6.676], [0.22, 4.78, 14.606], [3.045, 9.826, 7.892], [9.927, 9.384, 7.217], [4.519, 6.566, 10.232], [8.284, 3.799, 7.641], [1.208, 3.89, 11.766], [5.583, 0.287, 15.446], [10.483, 0.13, 6.344], [7.759, 7.392, 14.05], [7.74, 1.018, 6.227], [6.879, 6.454, 7.37], [4.402, 2.863, 6.386], [0.426, 1.409, 7.214], [8.146, 1.306, 9.971], [3.821, 6.833, 6.658], [3.861, 0.31, 5.616], [2.116, 5.892, 13.066], [9.427, 5.142, 16.898], [8.003, 7.577, 7.041], [0.567, 2.962, 7.606], [3.082, 6.84, 8.137], [0.294, 2.934, 10.853], [7.867, 2.301, 7.213], [8.279, 9.181, 9.238], [9.19, 0.723, 5.473], [6.716, 6.516, 8.989], [3.444, 5.372, 6.032], [4.472, 10.071, 8.665], [1.948, 3.514, 7.031], [4.214, 1.829, 11.723], [4.357, 10.44, 10.204], [2.856, 9.693, 6.262], [2.987, 0.515, 13.349], [8.094, 7.894, 15.606], [3.445, 5.817, 9.308], [6.285, 8.012, 11.167], [9.62, 4.154, 15.611], [8.104, 3.951, 9.233], [0.556, 2.949, 9.224], [3.469, 4.04, 6.981], [0.422, 10.115, 13.333], [7.447, 10.14, 7.008], [9.013, 7.973, 13.258], [5.06, 3.143, 12.031], [0.738, 1.539, 11.49], [2.425, 4.923, 11.79], [0.514, 7.396, 14.764], [3.98, 4.497, 8.487], [5.157, 0.792, 7.84], [9.245, 3.203, 11.317], [7.489, 10.134, 11.752], [3.691, 0.264, 11.7], [7.414, 4.981, 6.945], [8.477, 10.272, 10.443], [9.993, 9.923, 10.902], [7.817, 6.89, 20.407], [0.741, 3.084, 18.837], [7.664, 1.868, 20.219], [5.964, 2.566, 20.923], [10.057, 0.812, 18.6], [5.777, 1.004, 18.832], [6.965, 5.351, 19.487], [0.58, 8.162, 18.867], [9.548, 5.583, 20.227], [9.468, 2.629, 20.791], [2.482, 9.6, 24.539], [5.672, 8.543, 17.217], [2.48, 2.916, 23.014], [2.544, 4.237, 18.84], [5.98, 8.165, 23.019], [9.604, 9.461, 19.371], [4.23, 6.762, 22.533], [7.847, 10.418, 20.131], [9.482, 9.596, 24.544], [7.73, 9.284, 22.726], [2.48, 1.54, 24.486], [9.514, 8.087, 20.94], [2.53, 2.507, 20.813], [4.232, 0.251, 24.111], [2.516, 9.247, 19.324], [9.672, 4.336, 18.723], [2.481, 6.79, 24.489], [0.73, 9.283, 22.723], [0.733, 6.763, 22.532], [4.013, 5.532, 18.032], [0.73, 4.034, 22.721], [5.98, 2.917, 23.014], [7.732, 0.249, 24.112], [2.478, 4.348, 24.54], [7.729, 6.764, 22.533], [2.248, 5.169, 20.556], [4.229, 1.512, 22.53], [7.731, 5.5, 24.112], [0.733, 1.512, 22.528], [9.481, 2.916, 23.013], [4.396, 3.166, 18.954], [5.982, 4.345, 24.543], [2.896, 0.428, 16.104], [4.23, 5.5, 24.114], [7.732, 1.512, 22.529], [6.26, 9.43, 19.185], [0.731, 5.499, 24.111], [9.481, 6.787, 24.486], [0.757, 1.61, 20.342], [4.231, 4.034, 22.725], [2.378, 7.989, 20.84], [9.481, 8.166, 23.018], [5.921, 3.157, 16.492], [4.234, 9.286, 22.722], [9.481, 1.536, 24.482], [6.128, 5.786, 16.623], [2.482, 8.166, 23.016], [4.28, 1.492, 20.326], [0.732, 0.251, 24.11], [2.62, 0.855, 18.792], [5.808, 4.541, 18.171], [4.612, 5.601, 14.73], [5.98, 9.594, 24.548], [4.343, 9.888, 20.001], [9.481, 4.346, 24.541], [0.885, 10.155, 20.35], [4.179, 6.841, 16.419], [7.986, 3.001, 18.447], [0.932, 6.596, 20.414], [5.982, 1.534, 24.481], [7.731, 4.034, 22.724], [5.978, 6.785, 24.489], [7.259, 5.896, 13.921], [2.302, 6.047, 15.79], [6.91, 9.423, 16.029], [7.952, 1.974, 16.497], [2.897, 8.092, 17.64], [0.986, 5.619, 18.404], [4.293, 1.78, 17.181], [8.433, 10.435, 14.978], [2.235, 9.994, 11.313], [5.623, 3.314, 13.574], [0.196, 9.444, 16.273], [0.957, 7.344, 16.969], [1.127, 1.481, 17.113], [4.872, 9.867, 12.581], [3.844, 10.158, 14.711], [6.122, 4.623, 14.881], [9.913, 9.208, 14.593], [3.786, 8.352, 14.976], [6.228, 8.113, 20.738], [6.546, 8.503, 13.761], [8.115, 3.73, 15.131], [10.034, 2.654, 16.203], [8.025, 8.183, 18.817], [7.569, 10.4, 17.396]]}, "structure_after_r2SCAN": {"cell_angstrom": [10.5, 10.5, 30.0], "elements": "Si Si O O O Si O Si Si O O Si O O Si O O O O O O Si O O Si Si Si Si O O O Si O O O O Si O Si O O O O O Si O O O Si O O Si O Si O O Si O O O Si O Si O O O O O Si O Si O Hf O Hf O O O O O O O O O Hf Hf Hf Hf O O O O O O O Hf Hf Hf O O O O O Hf Hf O O O O Hf O Hf O O O Hf O Hf Hf O Hf O O Hf O O O O Hf Hf Hf O Hf O O O O O Hf O Hf O O O O O Nb Tm O O Tm O O O O Tm Tm O Nb Nb Nb O O O O O O O", "tags": "110100111011100001001011010000100110001000000011011111000101111100111011111111111121212121222112112221222221222212122122121212212121112121111222111111111111111111111111", "positions_angstrom": [[1.585, 5.867, 14.4], [5.731, 7.523, 9.742], [6.332, 1.3, 5.452], [2.267, 5.547, 10.315], [5.314, 8.679, 8.66], [4.929, 1.329, 6.306], [4.104, 4.265, 11.742], [8.009, 2.853, 10.432], [0.844, 10.406, 11.672], [9.841, 3.925, 7.18], [6.542, 3.019, 11.108], [6.466, 9.118, 12.232], [2.95, 2.856, 16.92], [1.359, 10.039, 5.699], [8.41, 9.022, 7.646], [3.289, 8.158, 5.879], [5.456, 6.79, 6.676], [0.511, 4.625, 14.518], [3.045, 9.826, 7.892], [9.927, 9.384, 7.217], [4.517, 6.6, 10.232], [8.284, 3.799, 7.641], [1.369, 3.773, 11.754], [5.842, 0.134, 15.36], [10.483, 0.13, 6.344], [8.006, 7.267, 13.912], [7.74, 1.018, 6.227], [6.879, 6.454, 7.37], [4.402, 2.863, 6.386], [0.426, 1.409, 7.214], [8.316, 1.295, 9.961], [3.821, 6.833, 6.658], [3.861, 0.31, 5.616], [2.355, 5.806, 13.0], [9.755, 5.026, 16.812], [8.003, 7.577, 7.041], [0.567, 2.962, 7.606], [3.082, 6.84, 8.137], [0.361, 2.901, 10.853], [7.867, 2.301, 7.213], [8.279, 9.181, 9.238], [9.19, 0.723, 5.473], [6.716, 6.516, 8.989], [3.444, 5.372, 6.032], [4.472, 10.071, 8.665], [1.948, 3.514, 7.031], [4.266, 1.762, 11.788], [4.451, 10.435, 10.209], [2.856, 9.693, 6.262], [3.091, 0.307, 13.348], [8.364, 7.738, 15.476], [3.465, 5.823, 9.302], [6.386, 7.982, 11.131], [9.904, 4.026, 15.529], [8.104, 3.951, 9.233], [0.556, 2.949, 9.224], [3.469, 4.04, 6.981], [0.558, 10.019, 13.257], [7.447, 10.14, 7.008], [9.25, 7.86, 13.125], [5.172, 3.052, 12.012], [0.728, 1.47, 11.456], [2.569, 4.822, 11.735], [0.75, 7.246, 14.679], [3.98, 4.497, 8.487], [5.157, 0.792, 7.84], [9.325, 3.237, 11.317], [7.625, 10.112, 11.743], [3.782, 0.192, 11.714], [7.414, 4.981, 6.945], [8.592, 10.25, 10.423], [10.102, 9.82, 10.82], [8.179, 6.738, 20.297], [1.089, 2.927, 18.719], [8.017, 1.711, 20.104], [6.329, 2.421, 20.806], [10.401, 0.658, 18.491], [6.133, 0.857, 18.735], [7.315, 5.215, 19.362], [0.924, 8.01, 18.78], [9.901, 5.43, 20.118], [9.826, 2.484, 20.662], [2.858, 9.439, 24.422], [5.985, 8.368, 17.137], [2.855, 2.755, 22.896], [2.89, 4.082, 18.726], [6.355, 8.004, 22.902], [9.942, 9.307, 19.255], [4.606, 6.601, 22.416], [8.198, 10.265, 20.017], [9.857, 9.435, 24.427], [8.105, 9.123, 22.609], [2.855, 1.379, 24.369], [9.866, 7.939, 20.823], [2.891, 2.353, 20.708], [4.608, 0.09, 23.994], [2.847, 9.104, 19.221], [10.015, 4.172, 18.629], [2.856, 6.63, 24.372], [1.106, 9.122, 22.606], [1.109, 6.602, 22.415], [4.357, 5.369, 17.943], [1.106, 3.873, 22.604], [6.356, 2.756, 22.897], [8.107, 0.088, 23.995], [2.854, 4.188, 24.423], [8.104, 6.603, 22.416], [2.599, 5.003, 20.448], [4.605, 1.352, 22.413], [8.106, 5.339, 23.995], [1.108, 1.351, 22.411], [9.856, 2.755, 22.896], [4.738, 3.005, 18.85], [6.357, 4.184, 24.426], [3.19, 0.247, 16.053], [4.606, 5.339, 23.997], [8.107, 1.351, 22.412], [6.609, 9.278, 19.081], [1.107, 5.338, 23.994], [9.856, 6.626, 24.369], [1.121, 1.456, 20.23], [4.606, 3.873, 22.608], [2.741, 7.833, 20.718], [9.856, 8.005, 22.9], [6.238, 2.996, 16.383], [4.609, 9.125, 22.605], [9.856, 1.375, 24.365], [6.457, 5.615, 16.528], [2.857, 8.006, 22.899], [4.636, 1.344, 20.232], [1.107, 0.09, 23.992], [2.941, 0.717, 18.7], [6.16, 4.36, 18.079], [4.908, 5.51, 14.649], [6.355, 9.433, 24.431], [4.683, 9.747, 19.89], [9.857, 4.186, 24.424], [1.223, 10.004, 20.252], [4.483, 6.686, 16.359], [8.298, 2.865, 18.335], [1.293, 6.434, 20.309], [6.357, 1.373, 24.364], [8.107, 3.873, 22.606], [6.353, 6.624, 24.372], [7.497, 5.774, 13.775], [2.585, 5.906, 15.705], [7.18, 9.268, 15.922], [8.228, 1.818, 16.38], [3.21, 7.925, 17.549], [1.322, 5.459, 18.309], [4.624, 1.601, 17.092], [8.686, 10.298, 14.906], [2.328, 9.967, 11.24], [5.776, 3.201, 13.534], [0.442, 9.288, 16.199], [1.238, 7.178, 16.889], [1.438, 1.344, 17.009], [5.042, 9.812, 12.568], [4.099, 9.983, 14.638], [6.405, 4.504, 14.801], [10.142, 9.04, 14.528], [4.06, 8.186, 14.902], [6.594, 7.971, 20.63], [6.777, 8.398, 13.696], [8.401, 3.625, 15.032], [10.305, 2.533, 16.132], [8.377, 8.023, 18.697], [7.857, 10.231, 17.296]]}, "notes_on_the_results": {"known_limit": "Where our DFT code holds a lanthanide's 4f shell in the core, it uses pslibrary's PAW files with an added f projector. That projector was set by agreement with VASP, so a repeat in VASP isn't wholly independent. "}, "run_times": ["melt and quench of 2 cells with the learned potential PET-MAD, 64 runs (168 atoms): 2,195 to 6,364 s each on 4 vCPUs (AMD EPYC, Intel Xeon).", "r²SCAN relaxation in our DFT code, 128 runs (168 atoms): 156 to 834 s each on 16 vCPUs (AMD EPYC, Intel Xeon).", "HSE06 single point in our DFT code, 4 runs (168 atoms): 662 to 961 s each on 16 vCPUs (AMD EPYC)."]}